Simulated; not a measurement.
{"formula": "WMoO6", "space_group": "Amm2", "property": "electronic permittivity and Born charges", "method": {"name": "HSE06 perturbation theory, with the ions held, on the structure from r²SCAN", "program": "dft", "known_error": "In our tests of HSE06 on 19 crystals without moments, the electronic permittivity was typically 2% from the measured one, and at worst 35% too low."}, "notes": ["The indices and the reflectance, at normal incidence, hold well below the gap and above the vibrations, and the polarisability is by Clausius and Mossotti's relation. A single permittivity is a mean over directions, and the single index and the reflectance follow from the mean electronic permittivity. The principal indices are listed lowest first, and the birefringence is their spread.", "Tensors have x along a and y in the plane of a and b, and a Born tensor is that of the atom at its site's listed position, with a row for each direction of the field. An element's sites are numbered in the structure's order.", "The structure's stability wasn't tested in HSE06.", "The values leave out spin–orbit coupling.", "The remaining notes are on the crystal's structure and ground state.", "The gap in r²SCAN is typically 20 to 30% too narrow, by our tests."], "values": {"electronic_permittivity": 4.7, "refractive_index": 2.17, "principal_refractive_indices": [1.998, 2.132, 2.358], "birefringence": 0.36, "reflectance_below_the_gap": 0.136, "electronic_polarisability_Å3_per_formula_unit": 14.9, "electronic_permittivity_tensor": [[5.56, 0, 0], [0, 4.55, 0], [0, 0, 3.99]], "born_charges_e": [{"site": "W", "mean": 8.48, "tensor": [[10.56, 0, 0], [0, 8.1, 0], [0, 0, 6.79]]}, {"site": "Mo", "mean": 7.79, "tensor": [[9.91, 0, 0], [0, 7.56, 0], [0, 0, 5.9]]}, {"site": "O1", "mean": -3.35, "tensor": [[-7.83, 0, -1.69], [0, -0.96, 0], [-0.87, 0, -1.24]]}, {"site": "O2", "mean": -2.54, "tensor": [[-1.3, 0, 0], [0, -3.55, 2.34], [0, 2.04, -2.78]]}, {"site": "O3", "mean": -2.25, "tensor": [[-1.11, 0, 0], [0, -3.32, -2.17], [0, -1.79, -2.33]]}]}, "structure": {"cell": {"a": 7.364, "b": 5.512, "c": 5.559}, "sites": [["W", "2a", 0, 0, 0], ["Mo", "2b", 0.5, 0, 0.1482], ["O", "4c", 0.2509, 0, 0.0694], ["O", "4d", 0, 0.2455, 0.7965], ["O", "4e", 0.5, 0.2444, 0.3425]], "relaxed_in": "r²SCAN", "starting_structure": "a calculated one from the Materials Project"}, "ground_state": {"method": "r²SCAN", "program": "dft", "energy_above_hull_meV_per_atom": 7, "magnetic_order": "none"}, "run_times": {"this_property": ["HSE06 single point (8 atoms, 48 k-points): 45 s on 16 vCPUs (Intel Xeon).", "HSE06 DFPT permittivity and Born charges with their ground state (8 atoms, 48 k-points): 4.9 min on 16 vCPUs (Intel Xeon).", "HSE06 DFPT permittivity and Born charges with their ground state (8 atoms, 144 k-points, 144-point k-mesh for the field's response in a reduced basis, 3×3×3 k-mesh for the exact exchange in that response): 10 min on 32 vCPUs (AMD EPYC).", "Together these used 7.0 vCPU-hours."]}}